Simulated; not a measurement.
{"formula": "MgZn2N2", "space_group": "P-3m1", "property": "surface energy and band edges", "of": {"face": "(0 0 0 1)", "termination": "Zn, with N at 0.65 Å beneath it as cut"}, "method": {"name": "r²SCAN on a slab, with HSE06 for the band edges that are marked so", "program": "dft", "known_error": "In our tests on ten faces, ionisation energies were on average 0.4 eV off in HSE06 and 0.8 in r²SCAN, and up to 1.1 and 1.7 too low (MgO), and seven faces' affinities 0.3 and 0.4 eV off on average, and up to 0.9 and 1.2; the surface energy is untested."}, "notes": ["The band edges are the crystal's own, and leave out the face's states in the gap.", "The cut breaks 21.1 Zn–N (2.40 Å) bonds per nm², for the two new faces together.", "The slab is bare and stoichiometric. A learned potential (PET-OMat) chose its cut and starting positions, from which r²SCAN relaxed it, with its middle held. A reconstruction may have been missed."], "structure": {"cell": {"a": 3.309, "c": 5.73}, "sites": [["Mg", "1a", 0, 0, 0], ["Zn", "2d", "1/3", "2/3", 0.3476], ["N", "2d", "1/3", "2/3", 0.7665]], "relaxed_in": "r²SCAN", "starting_structure": "a calculated one from the Alexandria database", "slab": {"atoms": 20, "thickness_A": 22.9, "surface_cell": {"a": 3.31, "b": 3.31, "gamma": 120.0}}}, "values": {"surface_energy_J_per_m2": 0.72, "ionisation_energy_eV": 3.7, "electron_affinity_eV": 3.01, "ionisation_energy_hse06_eV": 3.95, "electron_affinity_hse06_eV": 2.49, "gap_at_face_eV": 0.58, "filled_surface_states_above_valence_top_eV": 0.11, "tensile_surface_stress_averaged_over_directions_N_per_m": 2.3, "outer_atoms_move_out_from_slab_middle_A": {"Zn": -0.06}}, "ground_state": {"method": "r²SCAN", "program": "dft", "energy_above_hull_meV_per_atom": 30, "magnetic_order": "none"}, "notes_on_the_results": {"notes": ["The remaining notes are on the crystal's structure and ground state.", "At its size, the gap in r²SCAN is typically 20 to 40% too narrow, by our tests, and can be under half the real one."]}, "run_times": {"this_property": ["The learned potential PET-OMat, first guess at the structure, which DFT may not use (5 atoms): 8 s on 4 vCPUs (AMD EPYC).", "The learned potential PET-OMat, screening and relaxations of candidate slabs, 3 runs (at most 128 atoms): from 44 s (1 face) to 4.4 min (12 faces) on 16 vCPUs (AMD EPYC), summing to 6.8 min.", "r²SCAN relaxation in a fixed cell (15 atoms, 49 k-points, cell with vacuum, 4 steps): 9 s on 4 vCPUs (AMD EPYC).", "r²SCAN relaxation in a fixed cell, 5 runs (cell with vacuum): from 6 s (20 atoms, 49 k-points, 2 steps) to 41 s (40 atoms, 28 k-points, 10 steps) on 16 vCPUs (AMD EPYC), summing to 1.8 min.", "r²SCAN single point, 8 runs: from 5 s (5 atoms, 486 k-points) to 16 s (30 atoms, 15 k-points, cell with vacuum) on 4 vCPUs (AMD EPYC), summing to 79 s.", "r²SCAN single point, 4 runs (45 k-points, cell with vacuum): from 12 s (30 atoms) to 22 s (40 atoms) on 16 vCPUs (AMD EPYC), summing to 67 s.", "r²SCAN single point with band energies, 3 runs: from 4 s (5 atoms, 320 k-points, bands at 1 k-point) to 14 s (20 atoms, 81 k-points, bands at 19 k-points, cell with vacuum) on 4 vCPUs (AMD EPYC), summing to 22 s.", "r²SCAN single point with band energies, 2 runs (40 atoms, 45 k-points, bands at 31 k-points, cell with vacuum): 40 to 52 s each on 16 vCPUs (AMD EPYC).", "HSE06 single point (5 atoms, 320 k-points): 6 s on 16 vCPUs (AMD EPYC).", "HSE06 single point, 3 runs (cell with vacuum): from 18 s (15 atoms, 25 k-points) to 5.4 min (30 atoms, 15 k-points) on 16 vCPUs (AMD EPYC), summing to 11 min.", "Together these used 6.1 vCPU-hours.", "These runs were for 3 cuts of its faces together."]}}